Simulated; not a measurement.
{"defect": "interstitial O", "place": "9.0 Å into the Si from interface 2, Si(111) under SiO₂", "stack": "SiO₂ on Si(111)", "series": ["interstitial O in a stack of SiO₂ on Si(111), by its depth at interface 1, Si(111) under SiO₂"], "model": "The clean cell has 273 atoms and is 11.5 × 13.3 Å in the plane. It repeats 18 Å of Si and 12 Å of amorphous SiO₂, with no vacuum. In the plane the Si has r²SCAN's lattice constant (a = 5.444 Å). The film is one small, fully bonded network of about 2.3 g/cm³, which stands in for the glass. The channel's atoms with one, two and three bonds to O number 10, 1 and 0 at interface 1, and 10, 0 and 0 at interface 2. The cell is one of 48 networks that were annealed by switching bonds under a model of springs, with six H atoms on chosen sorts of site. The learned potential PET-MAD relaxed the lowest, and r²SCAN chose among eight for a low energy, a clean gap, a small field in the channel and a usual density. The cell was aged until 47 anneals and pushes with PET-MAD proposed nothing that r²SCAN put 0.01 eV lower. r²SCAN then relaxed its atoms and its period. A real interface has many local structures, and this is only one.", "method": "Plane-wave PAW DFT in our DFT code, with waves that fade out about a cutoff of 510 eV and end at 561, the one k-point (¼, ¼, ¼) and 0.01 eV of Gaussian smearing. The meta-GGA r²SCAN and the screened hybrid HSE06 each relaxed all the atoms, at a fixed lattice. The learned potential PET-MAD, which knows no charge, relaxed 68 starts near this site and proposed 32 forms. Rough neutral single points, and then the relaxed states' orbitals, suggested which charges could be stable with the Fermi level between about -0.2 and 1.4 eV on HSE06's scale below. No charge past ±4 was tried, nor past ±2 in a cell that differs from the clean one only by an O atom or an added H. r²SCAN relaxed the likeliest forms, and some that were built by rule, with the charge +1, 0 or −2. In each charge that it held, it also relaxed any new form among the lowest two that another learned potential found from those forms and 32 or more distortions. That search had two rounds, whose starts and forms are counted together, repeats included. The second had more and other distortions, and handed up to twice as many forms to r²SCAN. HSE06 relaxed the lowest of them and further starts, with the charge +1 or 0. Each charge's lowest state was then solved again, in every functional, with a free spin and a search for lower electronic states. A charge counts only if it stays at the defect. Its periodic images are removed by this study's own solution of Komsa and Pasquarello's model, with a Gaussian charge and a fitted dipole between layers of calculated permittivity, lined up at the far atoms. As a check, HSE06 relaxed each state again in a cell of twice the area, without that search. A layer's band edges are calculated apart, in the same functional on a k-mesh, and lined up by the potential at its inner atoms. They are the bulk material's, and lack a thin layer's confinement, though a monolayer's are those of the lone sheet. A crystal's have r²SCAN's shift from spin–orbit coupling, which nothing else has, and a glass's lie in the tails of its bands. No energy has vibrations or temperature.", "known_errors": "Against 10 measured levels of dangling bonds at Si and SiC under SiO₂, HSE06 was 0.58 eV off on average (28% of the gap). That failed our check, as it did no better between like cases than predicting no change. On Si its +1/0 levels were on average 0.31 eV too low (28%), and its 0/−1 levels 0.13 eV too high (12%). On SiC those of a C adatom over a second-layer C, which may not be the measured centre, were 2.01 eV too high (62%). Against 46 measured levels of main-group defects in bulk crystals, placed in the middle of such stacks' channels, HSE06 gave a value for 43, and was 0.13 eV off on average (7% of the gap). That missed our marks, but beat predicting no change between like cases. Against 24 measured levels of transition metals placed likewise, HSE06 was 0.18 eV off on average (13% of the gap). That passed our check. Against 9 measured levels in insulators, which are less surely assigned, HSE06 gave a value for 7, and was 0.54 eV off on average (8% of the insulator's calculated gap), mostly too low. That missed our marks, but beat predicting no change between like cases. Against 36 measured valence offsets at insulators, HSE06 was 0.73 eV off on average (36% of their size), mostly too low. That missed our marks, but beat predicting no change between like cases. HSE06's isotropic hyperfine couplings were a median of 22% from 9 measured ones. That missed our marks, but beat predicting no change between like cases. This stack's HSE06 barrier for holes from Si into amorphous SiO₂, as a mean over its interfaces, is 0.90 eV (20%) under the median of 4 laboratories' measurements. This stack's HSE06 barrier for electrons from the valence edge of Si into amorphous SiO₂, as a mean over its interfaces, is 0.34 eV (8%) under the median of 2 laboratories' measurements. A 4×4 k-mesh moved r²SCAN's formation energies of seven defects by up to 0.03 eV (about 1%) in a stack on Si that is 12 Å wide, and a Si vacancy's by 0.18 eV (about 5%) in one of 11 Å. The search for forms had one round unless the method says two, and it can miss a lower one, above all in a glass. After one round, a harder search put some charge over 0.1 eV lower in r²SCAN in 18 of 70 random defects, by 0.55 eV on average (19% of those formation energies) and up to 1.3. After two, a third round did so in 8 of 50 others, by 0.47 eV on average (23% of those formation energies) and up to 1.0. A state with fewer than two unpaired electrons had our DFT code's light search for lower electronic states, and its standard one lowered none of 180 such states. In 139 defects, VASP's r²SCAN levels on the same structures differed by 0.02 eV on average (0.8% of the first layer's HSE06 gap).", "notes": ["None of the other charges that were tried gave HSE06 a deep level in that range. This cell can't show a shallow level."], "conventions": "Edges, levels and orbitals count from each functional's own valence edge of Si, where that layer comes nearest to the defect. A formation energy has the Fermi level there, and exchanges atoms with O₂ molecules. Atoms keep their numbers in the clean stack. The near atoms' places count from the defect's centre, with z across the layers. Each is at its periodic image nearest that, so a bond may cross the cell's edge. An IAO charge is an atom's charge in our DFT code's intrinsic atomic orbitals.", "band_edges_eV": {"HSE06": {"Si": {"valence": 0.0, "conduction": 1.13}, "amorphous SiO₂": {"valence": -3.65, "conduction": 3.83}}, "HISS": {"Si": {"valence": 0.0, "conduction": 1.41}, "amorphous SiO₂": {"valence": -4.15, "conduction": 4.39}}, "TASK": {"Si": {"valence": 0.0, "conduction": 1.0}, "amorphous SiO₂": {"valence": -3.4, "conduction": 5.09}}, "r²SCAN": {"Si": {"valence": 0.0, "conduction": 0.76}, "amorphous SiO₂": {"valence": -3.06, "conduction": 3.3}}, "G₀W₀ from HSE06, in the bulk crystal, on HSE06's scale, with no like correction to the defect's levels": {"known_error": "G₀W₀'s edges aren't shown to be better than the hybrids'. It has no vertex terms or vibrations, its gap of Si is 1.41 eV, or 26% over the 1.12 measured at room temperature, and a start from r²SCAN made seven crystals' gaps 6 to 15% narrower.", "Si": {"valence": -0.55, "conduction": 0.86}}}, "lowest held charges as the Fermi level rises through the gap of Si": {"HSE06": ["0"], "HISS": ["0"], "TASK": ["0"], "r²SCAN": ["0"]}, "charge_states": [{"charge": "0", "formation_energy_eV": {"HSE06": -2.64, "HISS": -2.88, "r²SCAN": -2.82}, "in_HSE06": {"net_spin_moment_mu_B": 0, "atoms": [{"atom": "O274", "bonds_angstrom": {"Si67": 1.61, "Si79": 1.611}, "bond_angles_degrees": [169.0], "iao_charge": -0.92}, {"atom": "Si67", "bonds_angstrom": {"O274": 1.61, "Si56": 2.33, "Si57": 2.337, "Si59": 2.338}, "bond_angles_degrees": [99.3, 101.8, 107.6, 114.4, 114.6, 116.5], "iao_charge": 0.58, "iao_charge_in_the_clean_stack": 0.0}, {"atom": "Si79", "bonds_angstrom": {"O274": 1.611, "Si93": 2.335, "Si96": 2.341, "Si88": 2.342}, "bond_angles_degrees": [97.6, 103.9, 105.0, 114.7, 116.2, 116.2], "iao_charge": 0.57, "iao_charge_in_the_clean_stack": 0.0}], "new_bonds_angstrom": {"Si67–O274": 1.61, "Si79–O274": 1.61}, "broken_bonds_angstrom": {"Si67–Si79": 3.21}, "largest_move_of_a_host_atom_angstrom": {"within 5 Å": 0.42, "beyond": 0.11}, "included_correction_for_periodic_images_eV": 0.0, "near_atoms_angstrom": {"O274": [0.0, 0.0, 0.0], "Si67": [0.15, 0.04, -1.6], "Si79": [0.15, 0.04, 1.6], "Si88": [-1.82, -1.11, 2.13], "Si56": [-1.8, 1.21, -2.13], "Si59": [0.18, -2.23, -2.14], "Si96": [0.17, 2.33, 2.1], "Si93": [2.15, -1.08, 2.05], "Si57": [2.13, 1.18, -2.1], "Si83": [-3.65, 0.05, 1.18], "Si71": [-3.65, 0.06, -1.18], "Si77": [-1.72, -3.26, 1.17], "Si65": [-1.73, -3.26, -1.19], "Si82": [-1.75, 3.37, 1.19], "Si70": [-1.75, 3.37, -1.19], "Si78": [2.08, -3.26, 1.16], "Si66": [2.08, -3.27, -1.21]}}, "change of HSE06's formation energy in a cell of twice the area, eV": 0.0, "higher_forms_without_the_electronic_search": {"r²SCAN": [{"eV_higher": 0.06, "net_spin_moment_mu_B": 0, "new_bonds_angstrom": {"Si79–O274": 1.62, "Si88–O274": 1.62}, "broken_bonds_angstrom": {"Si79–Si88": 3.17}}, {"eV_higher": 0.21, "net_spin_moment_mu_B": 0, "new_bonds_angstrom": {"Si78–O274": 1.61, "Si86–O274": 1.62}, "broken_bonds_angstrom": {"Si78–Si86": 3.17}}, {"eV_higher": 3.37, "net_spin_moment_mu_B": 0, "new_bonds_angstrom": {"Si78–O274": 1.71, "Si79–O274": 1.73}, "broken_bonds_angstrom": {"Si79–Si96": 2.67}}]}}], "to_add_to_HSE06's_formation_energies_eV": {"with O from amorphous SiO₂ that is in equilibrium with the element Si": 4.29}, "charges_tried_and_not_held": {"HSE06": {"+1": "a hole lay in the stack's own filled states, wholly or in part"}, "r²SCAN": {"+1": "a hole lay in the stack's own filled states, wholly or in part"}}, "agreement_of_the_functionals": {"formation_energies_of_one_sign": "1 of 1"}, "run_times": ["r²SCAN relaxation in our DFT code, 12 runs (273 to 274 atoms): 68 to 567 s each on 16 vCPUs (AMD EPYC, Intel Xeon).", "search of the defect's forms with the learned potential PET-MAD, 2 runs (274 atoms): 584 to 617 s each on 16 vCPUs (AMD EPYC).", "r²SCAN single point with a search for lower states in our DFT code, 2 runs (273 to 274 atoms): 159 to 470 s each on 16 vCPUs (AMD EPYC, Intel Xeon).", "r²SCAN rough single points on the proposed forms in our DFT code, 4 runs (274 atoms): 97 to 554 s each on 16 vCPUs (AMD EPYC, Intel Xeon).", "relaxations with a learned potential, and not DFT, 2 runs (274 atoms): 6 to 12 s each on one shared H100.", "HSE06 relaxation in our DFT code, 3 runs (273 to 274 atoms): 327 to 658 s each on 16 vCPUs (AMD EPYC).", "HSE06 single point with a search for lower states in our DFT code (273 atoms): 35 s on one H200.", "HSE06 single point with a search for lower states in our DFT code (274 atoms): 1,065 s on 32 vCPUs (Intel Xeon).", "HISS single point with a search for lower states in our DFT code (274 atoms): 1,609 s on 32 vCPUs (Intel Xeon).", "HISS single point with a search for lower states in our DFT code (273 atoms): 85 s on one H200.", "TASK single point with a search for lower states in our DFT code, 2 runs (273 to 274 atoms): 125 to 143 s each on 16 vCPUs (AMD EPYC).", "HSE06 relaxation in our DFT code (546 atoms): 43 s on one H200.", "HSE06 relaxation in our DFT code (547 atoms): 40 s on one H100."]}